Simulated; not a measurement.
{"formula": "CaLaNiO4", "space_group": "I4mm", "property": "electric field gradients and quadrupole couplings", "method": {"name": "r²SCAN+U (U = 2.4 eV on Ni)", "program": "our DFT code", "known_error": "In our tests on 74 crystals, none a known magnet or with a U, 83 quadrupole couplings lay typically 10% from the measured ones, but small ones can be far off, and in four salts with nearly degenerate d orbitals Fe's Mössbauer splittings were mostly 1.6 to 3 times too large."}, "notes": ["The gradients are for atoms at rest. Vzz is the tensor's principal value of largest size. A coupling is the size of eQVzz/h, for the isotope's tabulated quadrupole moment Q (Stone, IAEA, INDC(NDS)-0833, 2021). A site's number counts its element's sites in the structure's order.", "The gradient at Ni is less sure than the known error says. In our repeats of gradients over 0.3 × 10²¹ V/m² that passed our other checks, our DFT code's and VASP's sizes differed by over a quarter at 17 of 48 sites of Ni and 12 of 44 of Ir, against 4% of all others.", "The gradients are those of the magnetic state, whose order, uneven filling of the orbitals or slight distortion can give a site a gradient or an asymmetry that the structure's symmetry forbids. Where it makes a site's atoms differ, the largest is given. An NQR line leaves out the hyperfine field of that order, which would split it.", "The remaining notes are on the crystal's structure and ground state.", "r²SCAN+U can choose the wrong magnetic order, or give one to a crystal that really has none."], "caution": "Some of these results are doubtful; see the notes after them.", "values": {"sites": {"Ca": {"Vzz_1e21_V_per_m2": -1.98, "asymmetry": 0.0, "isotope": "43Ca", "quadrupole_coupling_size_MHz": 1.95, "highest_NQR_line_MHz": 0.419}, "La": {"Vzz_1e21_V_per_m2": -11.8, "asymmetry": 0.0, "Vzz_axis": "along c (towards a neighbouring O)", "isotope": "139La", "quadrupole_coupling_size_MHz": 58.8, "highest_NQR_line_MHz": 12.6}, "Ni": {"Vzz_1e21_V_per_m2": 0.7, "asymmetry": 0.0, "isotope": "61Ni", "quadrupole_coupling_size_MHz": 2.72, "highest_NQR_line_MHz": 1.36}, "O1": {"Vzz_1e21_V_per_m2": 5.65, "asymmetry": 0.0, "isotope": "17O", "quadrupole_coupling_size_MHz": 3.5, "highest_NQR_line_MHz": 1.05}, "O2": {"Vzz_1e21_V_per_m2": 4.42, "asymmetry": 0.0, "isotope": "17O", "quadrupole_coupling_size_MHz": 2.74, "highest_NQR_line_MHz": 0.822}, "O3": {"Vzz_1e21_V_per_m2": 12.2, "asymmetry": 0.04, "isotope": "17O", "quadrupole_coupling_size_MHz": 7.53, "highest_NQR_line_MHz": 2.26}}}, "structure": {"cell": {"a": 3.784, "c": 12.099}, "sites": [["Ca", "2a", 0, 0, 0], ["La", "2a", 0, 0, 0.2792], ["Ni", "2a", 0, 0, 0.6318], ["O", "2a", 0, 0, 0.469], ["O", "2a", 0, 0, 0.8058], ["O", "4b", 0, 0.5, 0.1365]], "relaxed_in": "r²SCAN+U (U = 2.4 eV on Ni)", "starting_structure": "a calculated one from the Alexandria database"}, "ground_state": {"method": "r²SCAN+U", "program": "our DFT code", "energy_above_hull_meV_per_atom": 38, "magnetic_order": "ferromagnetic", "kind_of_order_is_decided_in_this_method": false}, "notes_on_the_results": {"notes": ["At Ca, Ni, O1, O2 and O3, a coarser mesh of k-points may change the gradient by up to a quarter, or by 0.04 × 10²¹ V/m² where it is small.", "The remaining notes are on the crystal's structure and ground state.", "The magnetic order is undecided, since the lowest states are too close to rank with confidence.", "The Ni ions lie on a symmetry axis and, by a rough count from the net moment, may have their d level partly filled, and no run started from a Jahn–Teller distortion that alternates from ion to ion. So r²SCAN+U could have missed a gap that needs such a distortion, or an order of the orbitals or charges.", "The electrons with a U may settle in several states, and this is the lowest that a search found in this cell.", "The crystal comes out as a metal with its U, which suits insulators: a U favours moments, and an order of charges or orbitals that would open a gap can be missed."]}, "run_times": {"this_property": ["Our DFT code, r²SCAN+U single point with electric field gradients, 2 runs (7 atoms, spin-polarised): 41 s (2,304 k-points) and 48 s (4,608 k-points) on 16 vCPUs (AMD EPYC)."]}}